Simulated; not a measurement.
{"material": "amorphous Zr₀.₈Ti₀.₂O₁.₂₂N₀.₅₂ on GaN", "family": "amorphous insulators on GaN and silicon carbide", "design": {"channel": "GaN", "host": "Zr", "guest": "Ti", "share": 0.2, "nitrogen": 0.3}, "what": "one periodic stack of amorphous Zr₀.₈Ti₀.₂O₁.₂₂N₀.₅₂ and GaN(0001), with two interfaces", "formula": "Ga120Ti8Zr32H18N144O53", "method": "Quenched from the melt with the learned potential PET-MAD, and partly relaxed in r²SCAN with the channel's inner planes held. The barriers use this stack's line-up, HSE06 edges for the channel, and dielectric-dependent PBE0 edges for the vibrating glass. The channel is two mirrored halves, whose backs are capped with hydrogen and face each other across a gap.", "check_against_measurements": {"summary": "Barriers for holes were compared with 18 photoemission values from three groups, mostly of simple oxides on GaN. A change of insulator within one group's values was 0.63 eV off, against 1.03 eV for predicting no change, but among the metal oxides alone it was hardly better than predicting no change. Barriers for electrons failed the same check (1.6 eV off, no better than no change), and oxynitrides, the interface's own dipole and the other properties are unchecked.", "properties": {"barrier for holes": {"bar": "missed, with an error in a change of 0.63 eV, where 0.5 was allowed and predicting no change gives 1.03", "least_change_taken_as_resolved": "0.65 eV"}}, "failed": {"barrier for electrons": "an error in a change of 1.63 eV, against a bar of 0.50 and 1.60 for predicting no change"}}, "known_limit": "Against 12 measured cases on GaN and SiC, ten of this method's conduction edges were within about 0.8 eV, as often high as low. MgO's was about 3 eV too low, and that of an oxide of Al and Ti 1.5 eV too high. So a change in the barrier for electrons between insulators was no better than predicting none.", "caveats": ["By our own rule, a cell is partly crystallised if its cations' strongest Bragg peak is over half a perfect crystal's. Glassy ones have 0.15 to 0.4 of it, and some lie between.", "The hybrid's gaps of these glasses can miss those of real films by about 2 eV either way. Silica's is 9.9 eV against a measured 8.9 (Afanas'ev and Stesmans, 2000), and MgO's barriers on GaN are 2.3 eV for holes and 0.1 for electrons, against a measured 1.2 and 2.8 (Supardan and colleagues, 2019)."], "against_photoemission": "This very pair wasn't compared. In the check's ZrO₂ on GaN, the insulator's conduction edge over the channel's valence edge is 0.32 eV below one group's measured value, and the barrier for holes is 0.75 eV above one group's measured value. Nitrogen moves the valence edge, and this design may miss by another amount.", "quench_ps": 13.8, "partly_crystallised": false, "strongest_bragg_peak_of_the_cations": 0.311, "barriers_ev": {"electrons": 0.439, "holes": 0.189}, "r2scan_gap_at_one_k_point_ev": 2.243, "largest_force_left_ev_angstrom": 0.093, "structure_from_learned_potential": {"lattice_angstrom": [[9.567, 5.524, 0.0], [-9.567, 5.524, 0.0], [0.0, 0.0, 45.071]], "sites_fractional": [["Ga", 0.9963, 0.5063, 0.6234], ["Ga", 0.1648, 0.8356, 0.6222], ["Ga", 0.9994, 0.0085, 0.6231], ["Ga", 0.1632, 0.3373, 0.6221], ["Ga", 0.3272, 0.6686, 0.6231], ["Ga", 0.3329, 0.1731, 0.621], ["Ga", 0.4962, 0.5038, 0.6232], ["Ga", 0.6679, 0.8379, 0.6236], ["Ga", 0.4973, 0.0033, 0.6215], ["Ga", 0.6653, 0.3387, 0.6208], ["Ga", 0.8311, 0.6731, 0.6213], ["Ga", 0.8301, 0.1695, 0.6229], ["N", 0.1636, 0.6691, 0.6081], ["N", 0.3314, 0.0032, 0.6085], ["N", 0.1644, 0.1719, 0.6076], ["N", 0.3297, 0.504, 0.6089], ["N", 0.4981, 0.8347, 0.6094], ["N", 0.5, 0.3405, 0.6078], ["N", 0.662, 0.6706, 0.6085], ["N", 0.8308, 0.0041, 0.6087], ["N", 0.6648, 0.1697, 0.6083], ["N", 0.8319, 0.5053, 0.6075], ["N", 0.0007, 0.8413, 0.6082], ["N", 0.9952, 0.3371, 0.6089], ["Ga", 0.1662, 0.6666, 0.5649], ["Ga", 0.3328, 0.0001, 0.5648], ["Ga", 0.1658, 0.167, 0.5647], ["Ga", 0.3329, 0.5005, 0.5652], ["Ga", 0.5, 0.833, 0.5654], ["Ga", 0.5001, 0.3347, 0.5646], ["Ga", 0.6657, 0.667, 0.5651], ["Ga", 0.833, 0.0004, 0.5651], ["Ga", 0.667, 0.167, 0.5647], ["Ga", 0.8338, 0.5008, 0.5646], ["Ga", 0.0004, 0.8347, 0.565], ["Ga", 0.9993, 0.3338, 0.5653], ["N", 0.0, 0.5, 0.5507], ["N", 0.1667, 0.8333, 0.5507], ["N", 0.0, 0.0, 0.5507], ["N", 0.1667, 0.3333, 0.5507], ["N", 0.3333, 0.6667, 0.5507], ["N", 0.3333, 0.1667, 0.5507], ["N", 0.5, 0.5, 0.5507], ["N", 0.6667, 0.8333, 0.5507], ["N", 0.5, 0.0, 0.5507], ["N", 0.6667, 0.3333, 0.5507], ["N", 0.8333, 0.6667, 0.5507], ["N", 0.8333, 0.1667, 0.5507], ["Ga", 0.0, 0.5, 0.5073], ["Ga", 0.1667, 0.8333, 0.5073], ["Ga", 0.0, 0.0, 0.5073], ["Ga", 0.1667, 0.3333, 0.5073], ["Ga", 0.3333, 0.6667, 0.5073], ["Ga", 0.3333, 0.1667, 0.5073], ["Ga", 0.5, 0.5, 0.5073], ["Ga", 0.6667, 0.8333, 0.5073], ["Ga", 0.5, 0.0, 0.5073], ["Ga", 0.6667, 0.3333, 0.5073], ["Ga", 0.8333, 0.6667, 0.5073], ["Ga", 0.8333, 0.1667, 0.5073], ["N", 0.1667, 0.6667, 0.4931], ["N", 0.3333, 1.0, 0.4931], ["N", 0.1667, 0.1667, 0.4931], ["N", 0.3333, 0.5, 0.4931], ["N", 0.5, 0.8333, 0.4931], ["N", 0.5, 0.3333, 0.4931], ["N", 0.6667, 0.6667, 0.4931], ["N", 0.8333, 1.0, 0.4931], ["N", 0.6667, 0.1667, 0.4931], ["N", 0.8333, 0.5, 0.4931], ["N", 0.0, 0.8333, 0.4931], ["N", 1.0, 0.3333, 0.4931], ["Ga", 0.1667, 0.6667, 0.4496], ["Ga", 0.3333, 1.0, 0.4496], ["Ga", 0.1667, 0.1667, 0.4496], ["Ga", 0.3333, 0.5, 0.4496], ["Ga", 0.5, 0.8333, 0.4496], ["Ga", 0.5, 0.3333, 0.4496], ["Ga", 0.6667, 0.6667, 0.4496], ["Ga", 0.8333, 1.0, 0.4496], ["Ga", 0.6667, 0.1667, 0.4496], ["Ga", 0.8333, 0.5, 0.4496], ["Ga", 0.0, 0.8333, 0.4496], ["Ga", 1.0, 0.3333, 0.4496], ["N", 0.0, 0.5, 0.4354], ["N", 0.1667, 0.8333, 0.4354], ["N", 0.0, 0.0, 0.4354], ["N", 0.1667, 0.3333, 0.4354], ["N", 0.3333, 0.6667, 0.4354], ["N", 0.3333, 0.1667, 0.4354], ["N", 0.5, 0.5, 0.4354], ["N", 0.6667, 0.8333, 0.4354], ["N", 0.5, 0.0, 0.4354], ["N", 0.6667, 0.3333, 0.4354], ["N", 0.8333, 0.6667, 0.4354], ["N", 0.8333, 0.1667, 0.4354], ["Ga", 0.0, 0.5, 0.392], ["Ga", 0.1667, 0.8333, 0.392], ["Ga", 0.0, 0.0, 0.392], ["Ga", 0.1667, 0.3333, 0.392], ["Ga", 0.3333, 0.6667, 0.392], ["Ga", 0.3333, 0.1667, 0.392], ["Ga", 0.5, 0.5, 0.392], ["Ga", 0.6667, 0.8333, 0.392], ["Ga", 0.5, 0.0, 0.392], ["Ga", 0.6667, 0.3333, 0.392], ["Ga", 0.8333, 0.6667, 0.392], ["Ga", 0.8333, 0.1667, 0.392], ["N", 0.1667, 0.6667, 0.3778], ["N", 0.3333, 1.0, 0.3778], ["N", 0.1667, 0.1667, 0.3778], ["N", 0.3333, 0.5, 0.3778], ["N", 0.5, 0.8333, 0.3778], ["N", 0.5, 0.3333, 0.3778], ["N", 0.6667, 0.6667, 0.3778], ["N", 0.8333, 1.0, 0.3778], ["N", 0.6667, 0.1667, 0.3778], ["N", 0.8333, 0.5, 0.3778], ["N", 0.0, 0.8333, 0.3778], ["N", 1.0, 0.3333, 0.3778], ["H", 0.3333, 1.0, 0.3552], ["H", 0.1667, 0.1667, 0.3552], ["H", 0.3333, 0.5, 0.3552], ["H", 0.5, 0.8333, 0.3552], ["H", 0.6667, 0.6667, 0.3552], ["H", 0.6667, 0.1667, 0.3552], ["H", 0.8333, 0.5, 0.3552], ["H", 0.0, 0.8333, 0.3552], ["H", 1.0, 0.3333, 0.3552], ["Ga", 0.0065, 0.5006, 0.001], ["Ga", 0.1713, 0.8329, 0.0004], ["Ga", 0.0069, 0.0017, 0.9981], ["Ga", 0.1751, 0.3332, 0.0007], ["Ga", 0.3379, 0.6669, 0.9995], ["Ga", 0.3393, 0.1683, 0.001], ["Ga", 0.506, 0.501, 0.0011], ["Ga", 0.6742, 0.8343, 0.0002], ["Ga", 0.506, 0.0031, 0.9991], ["Ga", 0.6739, 0.3354, 0.0004], ["Ga", 0.8415, 0.6675, 0.9997], ["Ga", 0.8403, 0.1695, 0.0015], ["N", 0.1739, 0.6685, 0.0144], ["N", 0.338, 0.0008, 0.014], ["N", 0.1717, 0.1665, 0.0144], ["N", 0.34, 0.5025, 0.0146], ["N", 0.5053, 0.8349, 0.0128], ["N", 0.5055, 0.3344, 0.0144], ["N", 0.6734, 0.667, 0.0142], ["N", 0.8393, 0.0005, 0.0138], ["N", 0.6719, 0.1685, 0.0145], ["N", 0.8396, 0.5003, 0.0145], ["N", 0.0051, 0.8347, 0.0144], ["N", 0.0091, 0.3356, 0.0147], ["Ga", 0.1678, 0.6671, 0.0577], ["Ga", 0.3339, 0.9999, 0.0575], ["Ga", 0.1668, 0.1662, 0.0576], ["Ga", 0.334, 0.5005, 0.0578], ["Ga", 0.5006, 0.8337, 0.057], ["Ga", 0.5008, 0.3335, 0.0578], ["Ga", 0.6679, 0.6668, 0.0576], ["Ga", 0.8345, 0.9998, 0.0573], ["Ga", 0.6671, 0.1669, 0.0576], ["Ga", 0.8341, 0.5002, 0.0577], ["Ga", 0.0005, 0.8337, 0.0573], ["Ga", 0.0014, 0.3339, 0.0578], ["N", 0.0, 0.5, 0.0718], ["N", 0.1667, 0.8333, 0.0718], ["N", 0.0, 0.0, 0.0718], ["N", 0.1667, 0.3333, 0.0718], ["N", 0.3333, 0.6667, 0.0718], ["N", 0.3333, 0.1667, 0.0718], ["N", 0.5, 0.5, 0.0718], ["N", 0.6667, 0.8333, 0.0718], ["N", 0.5, 0.0, 0.0718], ["N", 0.6667, 0.3333, 0.0718], ["N", 0.8333, 0.6667, 0.0718], ["N", 0.8333, 0.1667, 0.0718], ["Ga", 0.0, 0.5, 0.1152], ["Ga", 0.1667, 0.8333, 0.1152], ["Ga", 0.0, 0.0, 0.1152], ["Ga", 0.1667, 0.3333, 0.1152], ["Ga", 0.3333, 0.6667, 0.1152], ["Ga", 0.3333, 0.1667, 0.1152], ["Ga", 0.5, 0.5, 0.1152], ["Ga", 0.6667, 0.8333, 0.1152], ["Ga", 0.5, 0.0, 0.1152], ["Ga", 0.6667, 0.3333, 0.1152], ["Ga", 0.8333, 0.6667, 0.1152], ["Ga", 0.8333, 0.1667, 0.1152], ["N", 0.1667, 0.6667, 0.1295], ["N", 0.3333, 1.0, 0.1295], ["N", 0.1667, 0.1667, 0.1295], ["N", 0.3333, 0.5, 0.1295], ["N", 0.5, 0.8333, 0.1295], ["N", 0.5, 0.3333, 0.1295], ["N", 0.6667, 0.6667, 0.1295], ["N", 0.8333, 1.0, 0.1295], ["N", 0.6667, 0.1667, 0.1295], ["N", 0.8333, 0.5, 0.1295], ["N", 0.0, 0.8333, 0.1295], ["N", 1.0, 0.3333, 0.1295], ["Ga", 0.1667, 0.6667, 0.1729], ["Ga", 0.3333, 1.0, 0.1729], ["Ga", 0.1667, 0.1667, 0.1729], ["Ga", 0.3333, 0.5, 0.1729], ["Ga", 0.5, 0.8333, 0.1729], ["Ga", 0.5, 0.3333, 0.1729], ["Ga", 0.6667, 0.6667, 0.1729], ["Ga", 0.8333, 1.0, 0.1729], ["Ga", 0.6667, 0.1667, 0.1729], ["Ga", 0.8333, 0.5, 0.1729], ["Ga", 0.0, 0.8333, 0.1729], ["Ga", 1.0, 0.3333, 0.1729], ["N", 0.0, 0.5, 0.1871], ["N", 0.1667, 0.8333, 0.1871], ["N", 0.0, 0.0, 0.1871], ["N", 0.1667, 0.3333, 0.1871], ["N", 0.3333, 0.6667, 0.1871], ["N", 0.3333, 0.1667, 0.1871], ["N", 0.5, 0.5, 0.1871], ["N", 0.6667, 0.8333, 0.1871], ["N", 0.5, 0.0, 0.1871], ["N", 0.6667, 0.3333, 0.1871], ["N", 0.8333, 0.6667, 0.1871], ["N", 0.8333, 0.1667, 0.1871], ["Ga", 0.0, 0.5, 0.2305], ["Ga", 0.1667, 0.8333, 0.2305], ["Ga", 0.0, 0.0, 0.2305], ["Ga", 0.1667, 0.3333, 0.2305], ["Ga", 0.3333, 0.6667, 0.2305], ["Ga", 0.3333, 0.1667, 0.2305], ["Ga", 0.5, 0.5, 0.2305], ["Ga", 0.6667, 0.8333, 0.2305], ["Ga", 0.5, 0.0, 0.2305], ["Ga", 0.6667, 0.3333, 0.2305], ["Ga", 0.8333, 0.6667, 0.2305], ["Ga", 0.8333, 0.1667, 0.2305], ["N", 0.1667, 0.6667, 0.2447], ["N", 0.3333, 1.0, 0.2447], ["N", 0.1667, 0.1667, 0.2447], ["N", 0.3333, 0.5, 0.2447], ["N", 0.5, 0.8333, 0.2447], ["N", 0.5, 0.3333, 0.2447], ["N", 0.6667, 0.6667, 0.2447], ["N", 0.8333, 1.0, 0.2447], ["N", 0.6667, 0.1667, 0.2447], ["N", 0.8333, 0.5, 0.2447], ["N", 0.0, 0.8333, 0.2447], ["N", 1.0, 0.3333, 0.2447], ["H", 0.3333, 1.0, 0.2673], ["H", 0.1667, 0.1667, 0.2673], ["H", 0.3333, 0.5, 0.2673], ["H", 0.5, 0.8333, 0.2673], ["H", 0.6667, 0.6667, 0.2673], ["H", 0.6667, 0.1667, 0.2673], ["H", 0.8333, 0.5, 0.2673], ["H", 0.0, 0.8333, 0.2673], ["H", 1.0, 0.3333, 0.2673], ["O", 0.5114, 0.028, 0.9589], ["Zr", 0.1992, 0.1964, 0.688], ["Zr", 0.9766, 0.4807, 0.876], ["Zr", 0.9333, 0.2458, 0.8075], ["Zr", 0.0011, 0.8489, 0.6836], ["O", 0.4955, 0.1859, 0.7192], ["O", 0.3043, 0.5418, 0.7683], ["O", 0.3431, 0.6466, 0.9574], ["O", 0.8491, 0.8114, 0.7896], ["O", 0.577, 0.5322, 0.7765], ["O", 0.4773, 0.5152, 0.664], ["Zr", 0.1534, 0.3514, 0.7484], ["O", 0.2062, 0.4301, 0.8512], ["N", 0.849, 0.5375, 0.8459], ["Zr", 0.631, 0.7014, 0.8007], ["Ti", 0.35, 0.3243, 0.9335], ["Zr", 0.6766, 0.169, 0.8563], ["N", 0.0921, 0.4803, 0.7252], ["O", 0.1815, 0.0203, 0.7084], ["Zr", 0.8625, 0.8385, 0.9322], ["O", 0.9068, 0.6031, 0.7746], ["O", 0.0609, 0.8053, 0.8207], ["O", 0.4796, 0.6801, 0.7167], ["O", 0.2068, 0.3442, 0.9596], ["N", 0.2868, 0.7524, 0.7946], ["Zr", 0.8388, 0.0074, 0.695], ["N", 0.9944, 0.5122, 0.6658], ["O", 0.5127, 0.3475, 0.9154], ["N", 0.8484, 0.6557, 0.9574], ["O", 0.4688, 0.013, 0.7684], ["N", 0.6958, 0.1917, 0.9025], ["Zr", 0.3559, 0.1339, 0.861], ["N", 0.6564, 0.0149, 0.7148], ["Zr", 0.9004, 0.4255, 0.7552], ["O", 0.6239, 0.609, 0.8515], ["N", 0.5818, 0.8398, 0.7768], ["O", 0.112, 0.6025, 0.8433], ["O", 0.1238, 0.6082, 0.9074], ["O", 0.6726, 0.8632, 0.6658], ["O", 0.4979, 0.7141, 0.892], ["Zr", 0.5087, 0.6617, 0.9354], ["O", 0.5603, 0.2525, 0.8406], ["Zr", 0.632, 0.1744, 0.6909], ["Ti", 0.9756, 0.6017, 0.8161], ["Zr", 0.3889, 0.7385, 0.7546], ["N", 0.3817, 0.0074, 0.8258], ["N", 0.6717, 0.1102, 0.8089], ["O", 0.8552, 0.1866, 0.9615], ["Zr", 0.4962, 0.8843, 0.8183], ["N", 0.1586, 0.918, 0.7655], ["N", 0.0168, 0.9914, 0.9564], ["Zr", 0.1545, 0.4699, 0.9341], ["Zr", 0.541, 0.1724, 0.9307], ["O", 0.7387, 0.8848, 0.8281], ["O", 0.3546, 0.3202, 0.8605], ["Zr", 0.1477, 0.6709, 0.6945], ["N", 0.9771, 0.6806, 0.7147], ["N", 0.834, 0.6835, 0.6626], ["O", 0.6694, 0.3446, 0.9589], ["O", 0.5884, 0.9571, 0.8606], ["Zr", 0.8462, 0.1577, 0.9201], ["Zr", 0.182, 0.9928, 0.9334], ["Ti", 0.0185, 0.6728, 0.9331], ["Zr", 0.9564, 0.7884, 0.7539], ["N", 0.0288, 0.3171, 0.9018], ["N", 0.0038, 0.4548, 0.7966], ["O", 0.1549, 0.0584, 0.8523], ["O", 0.153, 0.821, 0.6638], ["O", 0.0209, 0.1939, 0.7137], ["N", 0.4433, 0.6676, 0.8284], ["O", 0.0325, 0.5144, 0.9602], ["Zr", 0.9913, 0.3468, 0.6875], ["O", 0.1454, 0.3337, 0.6635], ["N", 0.3271, 0.3581, 0.7225], ["N", 0.8706, 0.8145, 0.8669], ["N", 0.0275, 0.8225, 0.9127], ["O", 0.7997, 0.963, 0.9055], ["O", 0.6753, 0.3139, 0.7693], ["Zr", 0.3213, 0.0029, 0.7346], ["O", 0.1377, 0.3126, 0.7934], ["O", 0.6795, 0.6437, 0.9111], ["O", 0.2094, 0.1839, 0.9093], ["O", 0.9778, 0.1243, 0.8391], ["Ti", 0.7855, 0.6223, 0.8728], ["N", 0.8831, 0.2195, 0.763], ["Zr", 0.5336, 0.3639, 0.7522], ["O", 0.674, 0.8098, 0.9585], ["Ti", 0.4758, 0.5176, 0.7028], ["O", 0.3682, 0.0603, 0.9011], ["O", 0.3323, 0.1986, 0.6606], ["O", 0.5068, 0.0088, 0.6633], ["Ti", 0.5252, 0.1668, 0.8003], ["O", 0.6725, 0.338, 0.6622], ["Zr", 0.6841, 0.8367, 0.8705], ["Zr", 0.4942, 0.8378, 0.6873], ["O", 0.5056, 0.4978, 0.9588], ["N", 0.3303, 0.8282, 0.7191], ["O", 0.3468, 0.1754, 0.9585], ["Zr", 0.2232, 0.5404, 0.8115], ["O", 0.885, 0.88, 0.7201], ["N", 0.8444, 0.526, 0.906], ["O", 0.8229, 0.1716, 0.6663], ["O", 0.8074, 0.3409, 0.712], ["Ti", 0.7084, 0.5044, 0.934], ["Zr", 0.1352, 0.2369, 0.8697], ["Zr", 0.4191, 0.5333, 0.8647], ["O", 0.4031, 0.2097, 0.7788], ["Ti", 0.2293, 0.8839, 0.8008], ["O", 0.6301, 0.4965, 0.7142], ["Zr", 0.9553, 0.9231, 0.8305], ["Zr", 0.8048, 0.523, 0.687], ["N", 0.9953, 0.0229, 0.6654], ["Zr", 0.6771, 0.056, 0.7614], ["O", 0.879, 0.2986, 0.8495], ["O", 0.3197, 0.6921, 0.6647], ["O", 0.1702, 0.827, 0.9589], ["O", 0.3386, 0.4722, 0.9109]]}, "structure_after_r2scan": {"lattice_angstrom": [[9.567, 5.524, 0.0], [-9.567, 5.524, 0.0], [0.0, 0.0, 45.071]], "sites_fractional": [["Ga", 0.9966, 0.5047, 0.6236], ["Ga", 0.1644, 0.8339, 0.6222], ["Ga", 0.9989, 0.0068, 0.6232], ["Ga", 0.1633, 0.3359, 0.6221], ["Ga", 0.3273, 0.6679, 0.6231], ["Ga", 0.3324, 0.1716, 0.6209], ["Ga", 0.4958, 0.5026, 0.6231], ["Ga", 0.6669, 0.8365, 0.6238], ["Ga", 0.4971, 0.0021, 0.6217], ["Ga", 0.665, 0.3372, 0.6209], ["Ga", 0.8305, 0.6712, 0.6217], ["Ga", 0.8296, 0.1681, 0.6231], ["N", 0.1636, 0.6681, 0.608], ["N", 0.331, 0.0018, 0.6085], ["N", 0.1642, 0.1707, 0.6075], ["N", 0.3296, 0.503, 0.6087], ["N", 0.498, 0.8341, 0.6093], ["N", 0.4999, 0.3393, 0.6078], ["N", 0.6617, 0.6696, 0.6086], ["N", 0.8301, 0.0028, 0.6087], ["N", 0.6646, 0.1685, 0.6083], ["N", 0.8318, 0.5037, 0.6077], ["N", 0.0002, 0.8396, 0.6082], ["N", 0.9951, 0.3354, 0.6088], ["Ga", 0.1661, 0.6665, 0.565], ["Ga", 0.3328, 0.9999, 0.5649], ["Ga", 0.1657, 0.1669, 0.5648], ["Ga", 0.3328, 0.5004, 0.5653], ["Ga", 0.5, 0.8329, 0.5655], ["Ga", 0.5003, 0.3347, 0.5647], ["Ga", 0.6658, 0.6671, 0.5652], ["Ga", 0.833, 0.0003, 0.5653], ["Ga", 0.6669, 0.1669, 0.5649], ["Ga", 0.8339, 0.5008, 0.5648], ["Ga", 0.0003, 0.8346, 0.5651], ["Ga", 0.9992, 0.3337, 0.5654], ["N", 0.0, 0.5, 0.5507], ["N", 0.1667, 0.8333, 0.5507], ["N", 0.0, 0.0, 0.5507], ["N", 0.1667, 0.3333, 0.5507], ["N", 0.3333, 0.6667, 0.5507], ["N", 0.3333, 0.1667, 0.5507], ["N", 0.5, 0.5, 0.5507], ["N", 0.6667, 0.8333, 0.5507], ["N", 0.5, 0.0, 0.5507], ["N", 0.6667, 0.3333, 0.5507], ["N", 0.8333, 0.6667, 0.5507], ["N", 0.8333, 0.1667, 0.5507], ["Ga", 0.0, 0.5, 0.5073], ["Ga", 0.1667, 0.8333, 0.5073], ["Ga", 0.0, 0.0, 0.5073], ["Ga", 0.1667, 0.3333, 0.5073], ["Ga", 0.3333, 0.6667, 0.5073], ["Ga", 0.3333, 0.1667, 0.5073], ["Ga", 0.5, 0.5, 0.5073], ["Ga", 0.6667, 0.8333, 0.5073], ["Ga", 0.5, 0.0, 0.5073], ["Ga", 0.6667, 0.3333, 0.5073], ["Ga", 0.8333, 0.6667, 0.5073], ["Ga", 0.8333, 0.1667, 0.5073], ["N", 0.1667, 0.6667, 0.4931], ["N", 0.3333, 1.0, 0.4931], ["N", 0.1667, 0.1667, 0.4931], ["N", 0.3333, 0.5, 0.4931], ["N", 0.5, 0.8333, 0.4931], ["N", 0.5, 0.3333, 0.4931], ["N", 0.6667, 0.6667, 0.4931], ["N", 0.8333, 1.0, 0.4931], ["N", 0.6667, 0.1667, 0.4931], ["N", 0.8333, 0.5, 0.4931], ["N", 0.0, 0.8333, 0.4931], ["N", 1.0, 0.3333, 0.4931], ["Ga", 0.1667, 0.6667, 0.4496], ["Ga", 0.3333, 1.0, 0.4496], ["Ga", 0.1667, 0.1667, 0.4496], ["Ga", 0.3333, 0.5, 0.4496], ["Ga", 0.5, 0.8333, 0.4496], ["Ga", 0.5, 0.3333, 0.4496], ["Ga", 0.6667, 0.6667, 0.4496], ["Ga", 0.8333, 1.0, 0.4496], ["Ga", 0.6667, 0.1667, 0.4496], ["Ga", 0.8333, 0.5, 0.4496], ["Ga", 0.0, 0.8333, 0.4496], ["Ga", 1.0, 0.3333, 0.4496], ["N", 0.0, 0.5, 0.4354], ["N", 0.1667, 0.8333, 0.4354], ["N", 0.0, 0.0, 0.4354], ["N", 0.1667, 0.3333, 0.4354], ["N", 0.3333, 0.6667, 0.4354], ["N", 0.3333, 0.1667, 0.4354], ["N", 0.5, 0.5, 0.4354], ["N", 0.6667, 0.8333, 0.4354], ["N", 0.5, 0.0, 0.4354], ["N", 0.6667, 0.3333, 0.4354], ["N", 0.8333, 0.6667, 0.4354], ["N", 0.8333, 0.1667, 0.4354], ["Ga", 0.0, 0.5, 0.392], ["Ga", 0.1667, 0.8333, 0.392], ["Ga", 0.0, 0.0, 0.392], ["Ga", 0.1667, 0.3333, 0.392], ["Ga", 0.3333, 0.6667, 0.392], ["Ga", 0.3333, 0.1667, 0.392], ["Ga", 0.5, 0.5, 0.392], ["Ga", 0.6667, 0.8333, 0.392], ["Ga", 0.5, 0.0, 0.392], ["Ga", 0.6667, 0.3333, 0.392], ["Ga", 0.8333, 0.6667, 0.392], ["Ga", 0.8333, 0.1667, 0.392], ["N", 0.1667, 0.6667, 0.3778], ["N", 0.3333, 1.0, 0.3778], ["N", 0.1667, 0.1667, 0.3778], ["N", 0.3333, 0.5, 0.3778], ["N", 0.5, 0.8333, 0.3778], ["N", 0.5, 0.3333, 0.3778], ["N", 0.6667, 0.6667, 0.3778], ["N", 0.8333, 1.0, 0.3778], ["N", 0.6667, 0.1667, 0.3778], ["N", 0.8333, 0.5, 0.3778], ["N", 0.0, 0.8333, 0.3778], ["N", 1.0, 0.3333, 0.3778], ["H", 0.3333, 1.0, 0.3552], ["H", 0.1667, 0.1667, 0.3552], ["H", 0.3333, 0.5, 0.3552], ["H", 0.5, 0.8333, 0.3552], ["H", 0.6667, 0.6667, 0.3552], ["H", 0.6667, 0.1667, 0.3552], ["H", 0.8333, 0.5, 0.3552], ["H", 0.0, 0.8333, 0.3552], ["H", 1.0, 0.3333, 0.3552], ["Ga", 0.003, 0.4967, 0.001], ["Ga", 0.1677, 0.8287, 0.0007], ["Ga", 0.0023, 0.9967, 0.9973], ["Ga", 0.1714, 0.329, 0.001], ["Ga", 0.3339, 0.6625, 0.9995], ["Ga", 0.3355, 0.1638, 0.001], ["Ga", 0.5019, 0.4966, 0.001], ["Ga", 0.6704, 0.8299, 0.9995], ["Ga", 0.5028, 0.9993, 0.9991], ["Ga", 0.6702, 0.3313, 0.0003], ["Ga", 0.8378, 0.6635, 0.9991], ["Ga", 0.8365, 0.1658, 0.0012], ["N", 0.1707, 0.6645, 0.0145], ["N", 0.3349, 0.9969, 0.014], ["N", 0.1677, 0.1616, 0.0142], ["N", 0.3365, 0.4986, 0.0147], ["N", 0.5022, 0.8309, 0.0127], ["N", 0.5022, 0.3306, 0.0144], ["N", 0.67, 0.6633, 0.014], ["N", 0.8357, 0.9967, 0.0135], ["N", 0.6687, 0.1651, 0.0145], ["N", 0.8363, 0.4967, 0.0144], ["N", 0.0017, 0.8307, 0.0142], ["N", 0.0056, 0.3316, 0.0147], ["Ga", 0.1675, 0.6667, 0.0577], ["Ga", 0.3335, 0.9995, 0.0574], ["Ga", 0.1661, 0.1654, 0.0574], ["Ga", 0.3337, 0.5001, 0.0577], ["Ga", 0.5003, 0.8331, 0.0568], ["Ga", 0.5003, 0.3331, 0.0577], ["Ga", 0.6676, 0.6664, 0.0573], ["Ga", 0.8341, 0.9992, 0.057], ["Ga", 0.6667, 0.1665, 0.0576], ["Ga", 0.8337, 0.5, 0.0575], ["Ga", 0.9999, 0.8333, 0.0572], ["Ga", 0.0009, 0.3334, 0.0578], ["N", 0.0, 0.5, 0.0718], ["N", 0.1667, 0.8333, 0.0718], ["N", 0.0, 0.0, 0.0718], ["N", 0.1667, 0.3333, 0.0718], ["N", 0.3333, 0.6667, 0.0718], ["N", 0.3333, 0.1667, 0.0718], ["N", 0.5, 0.5, 0.0718], ["N", 0.6667, 0.8333, 0.0718], ["N", 0.5, 0.0, 0.0718], ["N", 0.6667, 0.3333, 0.0718], ["N", 0.8333, 0.6667, 0.0718], ["N", 0.8333, 0.1667, 0.0718], ["Ga", 0.0, 0.5, 0.1152], ["Ga", 0.1667, 0.8333, 0.1152], ["Ga", 0.0, 0.0, 0.1152], ["Ga", 0.1667, 0.3333, 0.1152], ["Ga", 0.3333, 0.6667, 0.1152], ["Ga", 0.3333, 0.1667, 0.1152], ["Ga", 0.5, 0.5, 0.1152], ["Ga", 0.6667, 0.8333, 0.1152], ["Ga", 0.5, 0.0, 0.1152], ["Ga", 0.6667, 0.3333, 0.1152], ["Ga", 0.8333, 0.6667, 0.1152], ["Ga", 0.8333, 0.1667, 0.1152], ["N", 0.1667, 0.6667, 0.1295], ["N", 0.3333, 1.0, 0.1295], ["N", 0.1667, 0.1667, 0.1295], ["N", 0.3333, 0.5, 0.1295], ["N", 0.5, 0.8333, 0.1295], ["N", 0.5, 0.3333, 0.1295], ["N", 0.6667, 0.6667, 0.1295], ["N", 0.8333, 1.0, 0.1295], ["N", 0.6667, 0.1667, 0.1295], ["N", 0.8333, 0.5, 0.1295], ["N", 0.0, 0.8333, 0.1295], ["N", 1.0, 0.3333, 0.1295], ["Ga", 0.1667, 0.6667, 0.1729], ["Ga", 0.3333, 1.0, 0.1729], ["Ga", 0.1667, 0.1667, 0.1729], ["Ga", 0.3333, 0.5, 0.1729], ["Ga", 0.5, 0.8333, 0.1729], ["Ga", 0.5, 0.3333, 0.1729], ["Ga", 0.6667, 0.6667, 0.1729], ["Ga", 0.8333, 1.0, 0.1729], ["Ga", 0.6667, 0.1667, 0.1729], ["Ga", 0.8333, 0.5, 0.1729], ["Ga", 0.0, 0.8333, 0.1729], ["Ga", 1.0, 0.3333, 0.1729], ["N", 0.0, 0.5, 0.1871], ["N", 0.1667, 0.8333, 0.1871], ["N", 0.0, 0.0, 0.1871], ["N", 0.1667, 0.3333, 0.1871], ["N", 0.3333, 0.6667, 0.1871], ["N", 0.3333, 0.1667, 0.1871], ["N", 0.5, 0.5, 0.1871], ["N", 0.6667, 0.8333, 0.1871], ["N", 0.5, 0.0, 0.1871], ["N", 0.6667, 0.3333, 0.1871], ["N", 0.8333, 0.6667, 0.1871], ["N", 0.8333, 0.1667, 0.1871], ["Ga", 0.0, 0.5, 0.2305], ["Ga", 0.1667, 0.8333, 0.2305], ["Ga", 0.0, 0.0, 0.2305], ["Ga", 0.1667, 0.3333, 0.2305], ["Ga", 0.3333, 0.6667, 0.2305], ["Ga", 0.3333, 0.1667, 0.2305], ["Ga", 0.5, 0.5, 0.2305], ["Ga", 0.6667, 0.8333, 0.2305], ["Ga", 0.5, 0.0, 0.2305], ["Ga", 0.6667, 0.3333, 0.2305], ["Ga", 0.8333, 0.6667, 0.2305], ["Ga", 0.8333, 0.1667, 0.2305], ["N", 0.1667, 0.6667, 0.2447], ["N", 0.3333, 1.0, 0.2447], ["N", 0.1667, 0.1667, 0.2447], ["N", 0.3333, 0.5, 0.2447], ["N", 0.5, 0.8333, 0.2447], ["N", 0.5, 0.3333, 0.2447], ["N", 0.6667, 0.6667, 0.2447], ["N", 0.8333, 1.0, 0.2447], ["N", 0.6667, 0.1667, 0.2447], ["N", 0.8333, 0.5, 0.2447], ["N", 0.0, 0.8333, 0.2447], ["N", 1.0, 0.3333, 0.2447], ["H", 0.3333, 1.0, 0.2673], ["H", 0.1667, 0.1667, 0.2673], ["H", 0.3333, 0.5, 0.2673], ["H", 0.5, 0.8333, 0.2673], ["H", 0.6667, 0.6667, 0.2673], ["H", 0.6667, 0.1667, 0.2673], ["H", 0.8333, 0.5, 0.2673], ["H", 0.0, 0.8333, 0.2673], ["H", 1.0, 0.3333, 0.2673], ["O", 0.5082, 0.0214, 0.9589], ["Zr", 0.1988, 0.1934, 0.688], ["Zr", 0.9652, 0.4662, 0.8767], ["Zr", 0.929, 0.2346, 0.8073], ["Zr", 0.0001, 0.8458, 0.6837], ["O", 0.494, 0.1808, 0.7187], ["O", 0.3003, 0.5341, 0.7687], ["O", 0.3353, 0.6379, 0.9577], ["O", 0.8394, 0.7977, 0.7901], ["O", 0.5694, 0.5188, 0.7772], ["O", 0.4767, 0.5119, 0.6638], ["Zr", 0.1518, 0.3471, 0.748], ["O", 0.1982, 0.418, 0.8511], ["N", 0.8343, 0.5191, 0.8459], ["Zr", 0.622, 0.69, 0.8004], ["Ti", 0.341, 0.3144, 0.9337], ["Zr", 0.6698, 0.1605, 0.856], ["N", 0.092, 0.4768, 0.7249], ["O", 0.1807, 0.018, 0.7086], ["Zr", 0.8561, 0.8289, 0.9301], ["O", 0.9024, 0.5938, 0.7747], ["O", 0.0493, 0.7911, 0.8212], ["O", 0.476, 0.6766, 0.7167], ["O", 0.198, 0.3343, 0.96], ["N", 0.2783, 0.7409, 0.7948], ["Zr", 0.8373, 0.0035, 0.695], ["N", 0.9936, 0.5088, 0.6659], ["O", 0.5039, 0.3377, 0.9158], ["N", 0.8427, 0.6487, 0.9569], ["O", 0.4622, 0.998, 0.7683], ["N", 0.6903, 0.187, 0.9022], ["Zr", 0.3453, 0.1198, 0.8611], ["N", 0.6553, 0.0108, 0.7146], ["Zr", 0.8904, 0.4133, 0.7558], ["O", 0.6115, 0.5923, 0.8518], ["N", 0.5717, 0.8272, 0.777], ["O", 0.0989, 0.5876, 0.8438], ["O", 0.1118, 0.5943, 0.9077], ["O", 0.6706, 0.8598, 0.6657], ["O", 0.4849, 0.701, 0.8923], ["Zr", 0.5003, 0.6526, 0.9356], ["O", 0.5494, 0.2389, 0.8398], ["Zr", 0.6312, 0.1715, 0.6909], ["Ti", 0.9647, 0.5878, 0.8167], ["Zr", 0.3795, 0.7296, 0.7542], ["N", 0.3699, 0.9955, 0.8251], ["N", 0.6594, 0.0984, 0.8086], ["O", 0.8493, 0.1833, 0.9613], ["Zr", 0.4853, 0.8725, 0.8182], ["N", 0.1501, 0.9083, 0.7656], ["N", 0.0051, 0.9796, 0.9556], ["Zr", 0.1455, 0.4587, 0.9343], ["Zr", 0.5346, 0.1647, 0.9306], ["O", 0.7296, 0.8717, 0.8284], ["O", 0.3432, 0.3051, 0.8604], ["Zr", 0.1461, 0.667, 0.6948], ["N", 0.9748, 0.6778, 0.7143], ["N", 0.8318, 0.6796, 0.6629], ["O", 0.6621, 0.3374, 0.959], ["O", 0.5794, 0.9481, 0.8604], ["Zr", 0.8365, 0.1472, 0.9201], ["Zr", 0.1751, 0.9821, 0.9335], ["Ti", 0.0125, 0.6646, 0.9336], ["Zr", 0.9485, 0.779, 0.7541], ["N", 0.0202, 0.3064, 0.9017], ["N", 0.9965, 0.4445, 0.7968], ["O", 0.1431, 0.0408, 0.854], ["O", 0.1509, 0.8187, 0.6636], ["O", 0.0208, 0.1917, 0.7136], ["N", 0.4357, 0.6584, 0.8292], ["O", 0.026, 0.508, 0.9604], ["Zr", 0.9906, 0.3438, 0.6874], ["O", 0.1448, 0.3299, 0.6633], ["N", 0.3274, 0.3546, 0.7224], ["N", 0.8574, 0.8, 0.8687], ["N", 0.0249, 0.8141, 0.9125], ["O", 0.7864, 0.9529, 0.9048], ["O", 0.6709, 0.3073, 0.7688], ["Zr", 0.318, 0.0019, 0.7357], ["O", 0.1328, 0.307, 0.7932], ["O", 0.6674, 0.6317, 0.9114], ["O", 0.201, 0.1733, 0.9098], ["O", 0.9732, 0.1121, 0.8384], ["Ti", 0.771, 0.6061, 0.8724], ["N", 0.8743, 0.2083, 0.7632], ["Zr", 0.5271, 0.3549, 0.7516], ["O", 0.6671, 0.8014, 0.9581], ["Ti", 0.4761, 0.5161, 0.7027], ["O", 0.3617, 0.0508, 0.9015], ["O", 0.33, 0.1939, 0.6604], ["O", 0.5065, 0.0066, 0.6632], ["Ti", 0.5178, 0.1548, 0.8], ["O", 0.6719, 0.336, 0.6621], ["Zr", 0.6689, 0.8229, 0.8704], ["Zr", 0.4918, 0.8352, 0.6876], ["O", 0.4971, 0.489, 0.9591], ["N", 0.3282, 0.8253, 0.7189], ["O", 0.3387, 0.1657, 0.9589], ["Zr", 0.2147, 0.5291, 0.8115], ["O", 0.8817, 0.8764, 0.7203], ["N", 0.8346, 0.5162, 0.9059], ["O", 0.8219, 0.1693, 0.666], ["O", 0.8074, 0.3369, 0.7117], ["Ti", 0.7017, 0.4963, 0.9339], ["Zr", 0.126, 0.2243, 0.87], ["Zr", 0.4079, 0.5204, 0.8649], ["O", 0.3939, 0.1888, 0.7753], ["Ti", 0.2168, 0.8692, 0.801], ["O", 0.6286, 0.4936, 0.7147], ["Zr", 0.9454, 0.9083, 0.8317], ["Zr", 0.8023, 0.5201, 0.6873], ["N", 0.9939, 0.0185, 0.6655], ["Zr", 0.6694, 0.0418, 0.7614], ["O", 0.872, 0.2844, 0.8492], ["O", 0.3197, 0.6903, 0.6643], ["O", 0.1633, 0.8188, 0.9594], ["O", 0.3285, 0.4608, 0.9114]]}, "definitions": "The barrier for holes is the channel's valence edge less the insulator's, and that for electrons is the insulator's conduction edge less the channel's. By our own rule, the glass's valence edge passes over one filled level for every 20 anions, which in oxides usually puts it 0.2 to 0.7 eV under the highest, and with nitrogen can put it further. Its conduction edge passes over up to as many empty levels that are spread over fewer than ten atoms.", "run_times": ["r²SCAN and HSE06 on the channel's crystal (4 atoms): 11 s on 16 vCPUs (Intel Xeon).", "melt, quench and vibrations of the glass with PET-MAD, 6 runs (104 atoms): 1,680 to 4,623 s each on 4 vCPUs (AMD EPYC).", "r²SCAN relaxation of the glass in the DFT code, 6 runs (104 atoms): 252 to 1,016 s each on 16 vCPUs (Intel Xeon).", "levels of the glass in the DFT code, once with HSE06 and twice with dielectric-dependent PBE0, 6 runs (104 atoms): 358 to 567 s each on 16 vCPUs (Intel Xeon).", "melt and quench of the insulator on the channel with PET-MAD, 10 runs (285 atoms): 1,431 to 3,702 s each on 16 vCPUs (AMD EPYC).", "r²SCAN relaxation of the stack in the DFT code, 10 runs (375 atoms): 422 to 1,217 s each on 16 vCPUs (Intel Xeon)."]}